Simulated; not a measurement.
{"formula": "SnTe", "space_group": "Fm-3m", "property": "relaxed structure and ground state", "method": {"name": "AM05", "program": "VASP 6.6.1", "in_general": "The crystal is relaxed with density functional theory in VASP, a plane-wave PAW code, using AM05, a GGA functional, with spin. DFT starts from a learned potential's guess (PET-MAD or PET-OMat) where that lies near the starting structure, and from the starting structure too where the guess goes far. A few collinear magnetic orders are tried wherever a moment survives, and the relaxation keeps the starting symmetry unless such an order lowers it. All this is at 0 K, for perfectly ordered crystals, without zero-point energy, spin–orbit coupling, a Hubbard U or long-range dispersion forces. VASP gives the energies, forces and stresses, and our own optimiser moves the atoms and the cell, with the stress corrected for the finite cutoff."}, "values": {"volume_Å3_per_atom": 31.23, "density_g_per_cm3": 6.55, "formation_energy_eV_per_atom": -0.278, "band_gap_eV": 0.0, "magnetic_order": "none"}, "structure": {"cell": {"a": 6.298}, "sites": [["Sn", "4a", 0, 0, 0], ["Te", "4b", 0.5, 0.5, 0.5]], "relaxed_in": "AM05", "starting_structure": "a measured one from the Crystallography Open Database", "before_relaxation": {"space_group": "Fm-3m", "cell": {"a": 6.32}, "sites": [["Sn", "4a", 0, 0, 0], ["Te", "4b", 0.5, 0.5, 0.5]]}}, "measured": ["Measured at an unlisted temperature: a = 6.320 Å (Russian Journal of Inorganic Chemistry 31, 729, 1986; COD 4031692). The relaxed volume is 1.0% smaller."], "notes_on_the_results": {"notes": ["Relaxed SnTe: space group Fm-3m, 2 atoms in the primitive cell, 31.23 Å³ per atom, 6.55 g/cm³", "Neighbours: Sn has 6 Te at 3.15 Å [SnTe₆ octahedron]. Te has 6 Sn at 3.15 Å.", "Formation energy: −0.278 eV per atom, from grey Sn (space group Fd-3m) and trigonal Te (space group P3_121).", "Magnetism: no moments survive from a start with parallel spins.", "Band gap (AM05): none, or under 0.05 eV, as the valence and conduction bands touch or nearly do. They are at most 0.02 eV apart, and the search goes no further. The density of states at the Fermi level, averaged over about 0.1 eV, is under 0.02 per eV per atom."]}, "run_times": {"this_calculation": ["VASP, AM05 single point, 2 runs (2 atoms): 13 s (4×4×4 k-mesh, spin-polarised, light settings) and 17 s (7×7×7 k-mesh) on 16 vCPUs (AMD EPYC).", "The learned potential PET-OMat, finite-difference Hessian to precondition DFT's relaxation (2 atoms): 11 s on 4 vCPUs (AMD EPYC).", "VASP, AM05 relaxation (2 atoms, 9×9×9 k-mesh, 3 steps): 33 s on 16 vCPUs (AMD EPYC).", "VASP, AM05 single point with band energies, 5 runs (2 atoms, 7×7×7 k-mesh): from 14 s (bands at 17 k-points) to 45 s (bands at 343 k-points) on 16 vCPUs (AMD EPYC), summing to 2.0 min.", "Together these used 49 vCPU-minutes."]}}